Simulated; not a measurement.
{"formula": "CdInPS", "space_group": "R3m", "property": "point defect", "of": {"defect": "Cd vacancy"}, "method": {"name": "r²SCAN+rVV10 supercell at one k-point, searched from several starting structures in PBEsol, corrected for its size, and set against HSE06's band edges", "program": "VASP 6.6.1, with our DFT code for the band edges and the permittivity, and pydefect 0.10.1 for the correction", "known_error": "This sort of defect wasn't checked systematically, but donors' levels deeper than 0.1 eV were 0.4 eV from measured ones on average, and anion vacancies' 0.6 eV, and localised holes were up to 0.8 eV too deep; formation energies were 0.5 eV off for Schottky and Frenkel pairs, nearly all in halides, and a like calculation of neutral oxygen vacancies was 0.8 eV off."}, "notes": ["Charges from +2 to −2 were calculated, in a supercell of 48 atoms whose images lie 11.0 Å apart. There, at one mean-value k-point, away from Γ, VASP relaxed 23 defect structures with PBEsol, and then, with r²SCAN+rVV10, the best at each charge that the defect held. A relaxation stops, often at its first step in the second functional, once it is predicted to gain under 4 meV more in the first or 8 meV in the second, and that gain is counted. One that runs out of steps may have up to 50 meV left. The size correction (after Kumagai and Oba) uses a static permittivity of 10.6 to 10.8 by axis.", "At a charge of 0 or above, the vacancy's holes can bond the anions around it in many ways. So further starting structures brought those anions together, or moved one towards the empty site. The most promising new structures, if any, were also relaxed in r²SCAN+rVV10, and count where it finds them clearly lower. A still lower one isn't ruled out.", "The remaining notes are on the crystal's structure and ground state.", "The gap in r²SCAN+rVV10 is typically 20 to 30% too narrow, by our tests."], "caution": "Some of these results are doubtful; see the notes after them.", "structure": {"cell": {"a": 4.148, "c": 20.371}, "sites": [["Cd", "3a", 0, 0, 0], ["In", "3a", 0, 0, 0.4966], ["P", "3a", 0, 0, 0.1242], ["S", "3a", 0, 0, 0.6208]], "relaxed_in": "r²SCAN+rVV10", "starting_structure": "a calculated one, made by putting other elements into a structure from the Materials Project or the Crystallography Open Database and relaxing it with the learned potential PET-OMat"}, "values": {"host_band_gap_eV": 1.58, "stable_charges": null, "transition_levels": [{"charges": "0/-1", "above_valence_band_eV": null, "below_conduction_band_eV": null}, {"charges": "-1/-2", "above_valence_band_eV": 0.98, "below_conduction_band_eV": 0.6, "kind": "hole localised at the defect"}], "formation_energy_with_fermi_level_at_valence_band_top_eV": {"0": null, "-1": 3.01, "-2": 3.99}, "formation_energy_with_fermi_level_in_mid_gap_eV": 2.22, "growth_for_these_energies": {"favours_the_defect": "most", "chemical_potentials_from_elements_at_0_K_eV": {"Cd": -0.65}, "in_equilibrium_with": ["the phases into which the crystal would decompose, in its place", "solid CdS from the Materials Project", "solid InP from the Materials Project", "solid CdP₄ from the Materials Project", "solid CdIn₂S₄ from the Materials Project"]}, "opposite_growth": {"chemical_potentials_from_elements_at_0_K_eV": {"Cd": 0.0}, "in_equilibrium_with": ["the phases into which the crystal would decompose, in its place", "elemental Cd"], "adds_to_formation_energy_eV": 0.65}, "unpaired_electrons": {"-1": 1, "-2": 0}, "capture_of_a_carrier": {"charge_before": -1, "captures": "electron", "zero_phonon_line_eV": 0.6, "relaxation_energy_eV": 0.61, "mean_phonon_energy_meV": 18, "huang_rhys_factor": 35.0, "classical_barrier_to_nonradiative_capture_eV": 0.0, "emission_peak_if_radiative_eV": null, "emission_width_at_300_K_eV": null}}, "ground_state": {"method": "r²SCAN+rVV10", "program": "our DFT code", "energy_above_hull_meV_per_atom": 12, "magnetic_order": "none"}, "notes_on_the_results": {"notes": ["Aligned by the mean electrostatic potential, HSE06's valence-band top lies 0.25 eV below r²SCAN+rVV10's, and its conduction-band bottom 0.19 eV above r²SCAN+rVV10's, whose gap is 1.14 eV with the supercell's settings. Unless it is said below, a deep level stays put while those edges move, so its depth changes by that edge's shift.", "The level (0/−1) isn't given: a further hole may well be held like the one before it, but this method can't show how deeply. At the level (−1/−2) the hole is localised on a single P (one with 3 In neighbours). Its energy is taken from the orbital that it empties, in the distorted cell with that orbital filled, since r²SCAN would spread it out, and moves with the valence-band top from r²SCAN to HSE06.", "At a charge of −2, its nearest P (at first 2.53 Å away) moves about 0.35 Å inwards, and its 3 nearest S (at first 2.57 Å away) move about 0.15 Å inwards. At a charge of +2, one P atom nearby moves 2.7 Å, into the empty site, and then has 3 S at 2.18 Å. At a charge of −1 the defect has the localised hole. 62% of its orbital is on one P. The P's 3 bonds to In, of 2.50 Å, lengthen by 0.03 Å. The P moves 0.49 Å relative to those neighbours.", "At a charge of 0 it or the atoms near it can rearrange, but the best such structure that was found misses being stable by 0.31 eV where it comes nearest: one S atom nearby moves 1.5 Å towards the site, and then has 1 P at 2.19 Å.", "These energies put the crystal 12 meV per atom above its competing phases of other formulas, which is within the functional's error, so it is taken as level with them, which narrows the chemical potentials' range or fixes them.", "At a charge of −1 the defect can capture an electron from the conduction-band bottom, which frees 0.60 eV. The atoms then move, by 5.2 amu^½ Å in mass-weighted distance, and give 0.61 eV to phonons, which is more than that, so it gives off no light. Of that relaxation, 0.14 eV is the correction for the cell's size, mostly for the ions' polarisation beyond it. The motion and its forces are only those within the cell. By the forces that set off that motion, the phonons' mean energy is 18 meV, and so the Huang–Rhys factor is 35. The two states' parabolas cross 0.00 eV up, which is the classical barrier to capture without light. Any error in HSE06's gap passes into these energies. Stiff modes rule the phonons' mean energy, so the Huang–Rhys factor is a lower bound. In our tests in GaN, this method's emission peaks were 0.15 to 0.9 eV too low.", "These further numbers aren't settled. By r²SCAN+rVV10's own states, at +2, +1, 0, −1 and −2, without the trapped one, (0/−1) lies 0.08 eV inside the valence band, and (+2/−1) lies 0.11 eV above the valence-band top.", "Whether a charge more positive than 0 is stable isn't known, since that turns on an energy that this method can't give.", "These numbers aren't settled, and are only for information. The charges that came out stable are +2, −1 and −2. With the Fermi level at the valence-band top, the formation energy came out at 2.83 eV at a charge of +2 and 2.95 eV or less at 0. A bound isn't a run's energy, but that of the next charge with a weakly bound carrier added. Counted from the valence-band top, the runs put the level (+2/−1) at 0.06 eV.", "At a charge of +2 it has in effect become P on Cd's site beside a vacancy of P. No barrier to that change was calculated, so a plain vacancy may persist, with other levels. Only the nearest neighbours are listed, so longer bonds may be left out."]}, "run_times": {"this_property": ["Our DFT code, r²SCAN single point, 2 runs (4 atoms): 5 s (108 k-points) and 9 s (392 k-points) on 4 vCPUs (AMD EPYC).", "Our DFT code, r²SCAN single point with band energies, 2 runs (4 atoms, 108 k-points): 5 s (bands at 3 k-points) and 8 s (bands at 68 k-points) on 4 vCPUs (AMD EPYC).", "Our DFT code, HSE06 single point (4 atoms, 196 k-points): 12 s on 16 vCPUs (AMD EPYC).", "Our DFT code, r²SCAN single point with band energies (4 atoms, 196 k-points, bands at 4 k-points): 5 s on 4 vCPUs (AMD EPYC 9R45).", "Our DFT code, r²SCAN DFPT Γ-point phonons, permittivity and Born charges with their ground state (4 atoms, 256 k-points, 864-point k-mesh for the density and further k-points of its own for the field's response): 62 s on 4 vCPUs (Intel Xeon 6975P-C).", "pydefect, finite-size charge corrections, 29 runs: 2 to 4 s each on 4 vCPUs (AMD EPYC), summing to 85 s.", "Its runs, timed or not, include those on the perfect crystal, and any on an element, but not those behind its hull of competing phases."]}}